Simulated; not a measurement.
{"fragment": "SiH3N(CH3)2", "formula": "SiC2H9N", "covered_by": "CH3*, 12 in the cell, or 7.8 a nm²", "face": "NbSi₂(10-12)", "about": "Part of a network of reactions for the thermal atomic layer deposition of NbSi2 on itself. The slab was cut from the crystal at rev-vdW-DF2's lattice (a = 4.810, c = 6.607 Å), and is 7.6 Å thick, with its lowest 52% of atoms held and Si outermost. In rev-vdW-DF2 it had the lowest surface energy, by only 1 to 3%, of 24 endings of 6 low-index faces that aren't polar, each in its smallest cell, at chemical potentials midway between those of the film's equilibria with its two neighbouring solids. In rev-vdW-DF2's tests of this slab with Cl, CO and an adatom, a finer k-mesh than the energies' moved an energy of adsorption by up to 0.006 eV (0.5%), a wider cell (where the site was the same) by 0.01 eV (1.0%), and more held layers by 0.03 eV (2.5%), where the percentages are of those energies' mean size.", "method": "Plane-wave PAW DFT in our DFT code. rev-vdW-DF2 made the structures and vibrations, from starts that learned potentials proposed, and r²SCAN+rVV10, optB88-vdW and RPBE are single points on those structures. optB88-vdW is close kin to rev-vdW-DF2, so their agreement shows little. RPBE has no dispersion, so it binds large fragments too weakly, to the slab and to each other. A star marks what is adsorbed. Energies are electronic, with no zero-point energy unless they say so. PET-MAD ran with D3 dispersion. The slab is Nb27Si60, with its lowest 45 atoms held, in a cell of 1.53 nm² by 27.5 Å, with a dipole correction. Its k-mesh is 2×2 shifted for structures and 3×3 shifted for energies, which are extrapolated from a Gaussian smearing of 0.2 eV. Each energy had a search for lower electronic states. rev-vdW-DF2's also tested for a magnet, and the other methods have spin only where it found one. In a bond or a structure the slab's atoms are marked (s) and the layer's (l), and z is from the slab's highest atom under the layer alone. Atoms count as bonded within 1.22 times the sum of their covalent radii plus 0.1 Å, and hollows of different stacking aren't told apart. Wavenumbers are with the slab held still, so by the reduced mass the stretch of a bond to one of its atoms is too low, by up to about half where that atom is much the lighter. The layer is held still too, so the stretch of a heavy atom's bond to one of its light atoms can be several times too low. The layer's copies are spectators, and whatever the equation names is added to them. Every structure has that same count, which stay whole on the slab but are arranged anew, and its energy is taken against the layer alone, as its own search arranged it, which needn't be the lowest way. What is added can squeeze the spectators into the rest of a small cell, which can cost more than on a wide face at this coverage. Only a metal atom that is added, bare or in a complex, may bond to spectators, and not if one of its ligands is their like. Any other bond to one counts as another species, and so as another step. Whether such a layer would form, or last at a process's temperature, isn't tested here.", "the_layer_alone_in_rev-vdW-DF2": {"copies_by_their_bonds": {"C to 1 Si": 6, "C to 1 Nb and 1 Si; H to 1 Nb": 5, "C to 1 Nb": 1}, "it_rebuilds_the_face": "It moves atoms of the slab by up to about 1.5 Å."}, "known_errors": ["Against 9 binding energies of H, O and small molecules on Ru, Rh and Ir, derived from measurements, the mean absolute error was 0.33 eV (29% of the mean size) in rev-vdW-DF2, 0.49 (43%) in r²SCAN+rVV10, 0.33 (29%) in optB88-vdW and 0.29 (25%) in RPBE. In rev-vdW-DF2, all of them were too strong. RPBE's error is mostly that of NH₃ and two alkanes, which it binds too weakly or not at all. In rev-vdW-DF2, 7 differences between them of over 0.2 eV (0.61 on average) were 25% off, and 100% had the right sign. So rev-vdW-DF2 missed our pass mark (0.2 eV and 25%, with differences under 50% off and 85% right in sign). Trends between faces are barely tested. No measured case had a halogen, a precursor or a large ligand, or was on Mo or a compound.", "That check is of clean faces. Among spectators only two values were checked, water's binding among O on Ru and CO's barrier to burning among O on Rh (with 0.44 of a layer, against the measured 0.5), and the mean absolute error was 0.18 eV (20% of the mean size) in rev-vdW-DF2, 0.33 (37%) in r²SCAN+rVV10, 0.18 (21%) in optB88-vdW and 0.27 (30%) in RPBE. These are too few for a pass.", "A lower arrangement may exist. A fragment that is no step's reactant has seldom had such a start.", "Of 161 random states and tops on covered faces, a search twice as long from another seed found one lower by over 0.1 eV for 29 (18%), by 1.12 eV at most, and only a higher one for 25. It found one for 1 of the 2 that had none.", "In 14 random cases with no spin in the narrower cells, VASP's r²SCAN+rVV10 gave the saddles' heights over their two ends within 0.008 eV of this program's on average (1.0% of their mean size), and 0.04 eV at worst."], "search": "The learned potential PET-MAD relaxed 112 starts, and then 96 changes to the lowest. The starts brought the free molecule down onto the layer or into a hole in it, or took its poses from the clean face, so a lower form may lie behind a barrier. Some were set aside, as two spectators came within bonding distance (8 starts); it broke up (6 starts); one of the slab's atoms left its site (3 starts). Another learned potential relaxed the lowest again. DFT relaxed 6 of the proposed structures.", "reaction": "SiH3N(CH3)2(g) → SiH3N(CH3)2*", "its_energy_eV": {"covered": {"rev-vdW-DF2": -0.36, "r²SCAN+rVV10": -0.37, "optB88-vdW": -0.49, "RPBE": 0.09, "range": "0.58 eV, 177% of their mean size (0.13 eV without RPBE)", "signs": "differ, but only by RPBE's"}, "clean": {"rev-vdW-DF2": -1.71, "r²SCAN+rVV10": -1.84, "optB88-vdW": -1.52, "RPBE": -0.55}}, "rise_from_the_clean_face_eV": {"rev-vdW-DF2": 1.35, "r²SCAN+rVV10": 1.46, "optB88-vdW": 1.03, "RPBE": 0.64, "range": "0.82 eV, 73% of their mean size (0.43 eV without RPBE)", "signs": "agree"}, "entrance": {"about": "A rough estimate of what it costs to get through the layer. PET-MAD pressed the molecule through the layer onto the slab and lifted it off in several ways, and DFT relaxed only the highest point of the lowest one or two, with the height of its centre held and springs that keep its bonds from stretching far, which can raise it. A point whose layer then moved by over 0.8 Å is passed over, so the easiest way in may be lower. It lay 2.3 Å from the slab. That is no saddle, it includes any rearranging of the layer, and the factor has no entropy. In rev-vdW-DF2 it takes 1.3 eV/Å to hold it there, so it's on a steep slope, and the top lies elsewhere. The layer moved by up to 0.3 Å in that relaxation, so a point further in may lie higher.", "above_the_free_molecule_eV": {"rev-vdW-DF2": 0.47, "r²SCAN+rVV10": 0.38, "optB88-vdW": 0.34, "RPBE": 1.47, "range": "1.13 eV, 170% of their mean size (0.13 eV without RPBE)", "signs": "agree"}, "°C": [200, 300, 400], "log10_Boltzmann_factor": {"rev-vdW-DF2": [-5.0, -4.1, -3.5], "r²SCAN+rVV10": [-4.1, -3.4, -2.9], "optB88-vdW": [-3.6, -3.0, -2.6], "RPBE": [-15.7, -12.9, -11.0], "range": [12.1, 9.9, 8.4], "range_without_RPBE": [1.4, 1.1, 0.9]}}, "in_rev-vdW-DF2": {"bonded": "it lies clear of the slab", "bonded_on_the_clean_face": "N to 1 Si; Si to 2 Nb and 1 Si; H to 1 Nb (×2)", "bonds_to_the_slab_Å": "none, and the nearest contact is 4.03 Å", "own_bonds_Å": {"C1–N5": 1.46, "N5–C6": 1.46, "N5–Si10": 1.73, "Si10–H11": 1.5, "Si10–H12": 1.49, "Si10–H13": 1.49}, "bader_charge_e": 0.01, "bader_charges_e": {"C1": 0.35, "N5": -1.44, "C6": 0.34, "Si10": 2.76}, "work_function_eV": {"the_layer_alone": 3.68, "with_it": 3.51}, "wavenumbers_cm-1": "30 38 43 61 82 97 147 169 232 263 269 359 653 673 696 894 939 940 981 1053 1086 1132 1162 1263 1397 1422 1426 1435 1453 1471 2090 2157 2164 2859 2862 2924 2932 3000 3005", "to_the_nearest_spectators_Å": ["H7–H(l) 2.52", "H12–H(l) 2.81", "H12–H(l) 2.86"], "structure_Å": "C1 0.00 0.00 4.11; H2 -0.67 0.70 3.59; H3 0.12 0.35 5.15; H4 0.99 0.06 3.62; N5 -0.51 -1.36 4.03; C6 0.36 -2.33 4.68; H7 1.37 -2.29 4.24; H8 0.46 -2.14 5.77; H9 -0.03 -3.35 4.55; Si10 -2.23 -1.63 4.04; H11 -2.88 -1.43 5.38; H12 -2.85 -0.67 3.08; H13 -2.48 -3.04 3.62; H(l) 1.69 -1.82 1.79; H(l) -2.90 1.58 1.38; H(l) -4.74 -1.49 1.10"}, "notes": ["SiH3N(CH3)2* is bound differently on the clean face (N to 1 Si; Si to 2 Nb and 1 Si; H to 1 Nb (×2)), so the two faces' values are of unlike states."], "doubts": ["Some of these results are doubtful; see the notes after them."], "notes_on_the_results": {"doubts": ["SiH3N(CH3)2*, with the layer, moves an atom of the slab by about 1.44 Å, so it doesn't simply lie on the face as that was cut.", "In rev-vdW-DF2 2 of 3 starts of SiH3N(CH3)2* on the clean face didn't stay as they were. The lowest of those became SiH2N(CH3)2* + H*, 0.33 eV below the given state, which may be short-lived.", "On PET-MAD 14 of 112 starts of SiH3N(CH3)2* on the clean face broke up, so it may split as it lands. Its state is only the lowest that stayed whole."]}, "run_times": ["a search for a fragment's layers with the learned potential PET-MAD (167 atoms): 6,294 s on 16 vCPUs (AMD EPYC).", "anneals by molecular dynamics, and relaxations with a learned potential, and not DFT (135 atoms): 96 s on one shared H100.", "relaxations with a learned potential, and not DFT, 2 runs (135 to 148 atoms): 2 s each on one shared H100.", "rev-vdW-DF2 relaxation of a slab in our DFT code, 11 runs (135 to 148 atoms): 147 to 735 s each on 16 vCPUs (AMD EPYC, Intel Xeon).", "rev-vdW-DF2 single point on a slab in our DFT code, with a search for lower electronic states, 5 runs (135 to 148 atoms): 36 to 935 s each on 16 vCPUs (AMD EPYC, Intel Xeon).", "a search for a fragment's poses with the learned potential PET-MAD (100 atoms): 944 s on 16 vCPUs (AMD EPYC).", "a search for a fragment's poses among spectators with the learned potential PET-MAD (148 atoms): 3,171 s on 16 vCPUs (Intel Xeon).", "r²SCAN+rVV10 single point on a slab in our DFT code, with a search for lower electronic states, 3 runs (135 to 148 atoms): 201 to 583 s each on 16 vCPUs (AMD EPYC, Intel Xeon).", "optB88-vdW single point on a slab in our DFT code, with a search for lower electronic states, 3 runs (135 to 148 atoms): 77 to 155 s each on 16 vCPUs (AMD EPYC, Intel Xeon).", "RPBE single point on a slab in our DFT code, with a search for lower electronic states, 3 runs (135 to 148 atoms): 43 to 231 s each on 16 vCPUs (AMD EPYC, Intel Xeon).", "rev-vdW-DF2 force constants of an adsorbate by finite differences in our DFT code, 3 runs (148 atoms): 458 to 881 s each on 16 vCPUs (AMD EPYC, Intel Xeon).", "rev-vdW-DF2 relaxation with a molecule's height held in our DFT code, with the learned potential PET-MAD choosing the steps, 2 runs (148 atoms): 150 to 201 s each on 16 vCPUs (AMD EPYC, Intel Xeon)."]}